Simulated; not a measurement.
{"film": "amorphous In–Ga–Zn oxide (In:Ga:Zn = 10:1:1)", "defect": "one added H", "method": "Plane-wave PAW DFT in VASP 6.6.1, with the potentials In_d, Ga_d_GW, Zn, O and H, at 450 eV, in a periodic amorphous cell of about 72 metal atoms, made self-consistent at the one k-point (¼, ¼, ¼). Each run begins with a rough one in PBEsol, which in a charged cell gives a BRMIX warning, as it starts from neutral atoms. Every run is a single point at a structure that r²SCAN relaxed in our DFT code, in a cell that a learned potential had quenched. A defect's structure is a minimum from a search about one site. It needn't be the lowest there, nor its charge the stable one. The cell has one defect for about 100 O, and a uniform background cancels any charge. Its O are matched to the perfect film's by the least movement, which also names any vacant site, and a distance from the defect is from the nearest of that site and its H. r²SCAN and LAK are meta-GGAs, and HSE06 is a screened hybrid. A shift is a core electron's binding energy, as XPS sees it, less its element's mean in the perfect cell. An initial-state shift has no hole, and is that of the depth of r²SCAN's 1s level, for the metals too. A shift with the hole comes from the cost in total energy of taking an electron from one atom's O 1s, In 3d, Ga 2p or Zn 2p shell and out of the cell, while the valence electrons relax, without spin, and the atoms and the other core electrons are held. That cost less the 1s level's depth is set against its mean over eight O, or two atoms of that metal, drawn at random from the perfect cell, and the difference is added to the initial-state shift. A defect's cell is aligned with the perfect one on the levels of the half of the atoms that lie furthest from the defect. The atoms described are any hydroxyl's O, the nearest metal to any H on metal and, where electrons are trapped, the nearby metal or pair of metals whose spheres gain most s electrons in r²SCAN. Beside an H, those must also match the metals that hold the electrons in our DFT code. If that leaves no O or no metal, the most changed one is added, which is that within 4 Å whose 1s level the defect moves most, up or down. In, Ga and Zn count as bonded to O within 2.65, 2.35 and 2.5 Å, and to H within 2.45, 2.2 and 2.25, and H to O within 1.3.", "film's_making": "The film is modelled by 7 cubic, periodic and stoichiometric cells of 177 atoms, with no surface and no hydrogen of their own. A learned potential cooled each from a melt, at 30 K/ps from 1,900 to 700 K, at no pressure. Most compositions were cooled more slowly, but those like this one then tend to crystallise. 1 more of this film's cells was dropped for beginning to crystallise. r²SCAN relaxed the cells to zero pressure, though a cube keeps a shear stress of about 1 GPa, and aged them: it put a vacancy (neutral, and +2) or a proton at each O, or a hydride beside each metal atom, relaxed, undid that and relaxed again, and kept any form that was over 0.04 eV lower with no O–O or metal–metal bond. A wider search can still find lower ones. A sputtered or ALD film isn't made so, and its structure may differ.", "known_errors": "An initial-state shift can have the wrong sign beside a defect: in our first 450 or so defects, r²SCAN's hole added 0.4 to 1.0 eV at a hydroxyl, and took 0.3 to 1.0 eV from a metal with trapped electrons, 0.2 ± 0.1 from a hydride's metal and 0.1 ± 0.2 from an O beside a vacancy. Beside a charged defect that was alone, with no free carriers, the shifts would be roughly 0.2 eV higher for each positive charge and lower for each negative one, which can be 100% of them, and that isn't added. The few drawn atoms leave the zero of the shifts with a hole unsure by about 0.04 eV, or 8% of a shift of 0.5 eV. In five defects' cells, a cutoff of 600 eV or four k-points moved r²SCAN's shifts by at most 0.01 eV, or 2% of their mean size. Between gases, such shifts were within about 5% of those of PySCF with all electrons, though each metal had only two or three gases. No larger cell was tried, and no second code has repeated a film.", "lab_check": "Against hydroxyls' measured O 1s shifts in eight crystalline hydroxides and oxyhydroxides, r²SCAN's were 14% (0.16 eV) off on average, mostly too small, which passes our bar of 25%. LAK's and HSE06's were 12% off. In amorphous InGaZnO₄, ZnGa₂O₄ and ZnAl₂O₄, seven separations of O 1s from a metal's line, less the same in that metal's own oxide, were 92% (0.23 eV) off in r²SCAN, which misses that bar, though the sources themselves scatter by 0.1 to 0.3 eV. The shifts of metal–metal bonds in GaSe and InSe had the right sign and were 33% too small, but are too few for a test. No shift at a vacancy or a hydride was checked.", "series": "XPS shifts: added H atoms in amorphous In–Ga–Zn oxide (In:Ga:Zn = 10:1:1)", "cell": {"name": "cell 3, site 114", "atoms_with_no_defect": "In60 Ga6 Zn6 O105", "side_Å": 13.24, "film's_density_g/cm³": 6.57}, "charge": "−1", "hydrogen_is": "a hydroxyl", "atoms_within_4_Å_of_the_defect_or_described_below,_by_their_numbers_in_this_cell,_xyz_in_Å": "H 177: 0.00 0.00 0.00; O 113: -0.17 0.34 0.89; O 114: -0.12 0.49 -2.27; In 6: -0.36 2.48 0.61; Ga 63: 0.02 -0.88 2.46; O 103: 1.04 -2.06 1.33; O 160: -2.27 1.47 -0.32; O 121: -1.61 -1.96 -0.99; Ga 61: -0.33 -2.78 0.15; In 45: -2.70 -0.62 0.48; O 130: 0.97 -2.47 -1.31; O 80: -1.51 -2.13 1.61; In 56: 2.60 -1.72 -0.12; In 30: -0.35 -1.52 -2.81; O 72: 1.56 0.20 3.12; In 7: 1.94 0.88 -2.87; O 173: 3.16 -0.29 -1.73; In 1: -1.68 1.81 -2.68; O 165: 2.08 2.88 0.91; O 107: -0.92 2.40 2.70; O 123: 3.61 -0.20 0.93; O 152: 1.53 2.82 -2.14; O 168: -1.24 -0.01 3.69; Zn 66: -0.67 4.46 -1.00", "about_this_form": ["In r²SCAN this form's highest filled level lies over the conduction edge or within 0.3 eV of it, so in a larger cell the band may take its electrons.", "Its H is bonded as at charge +1, and metals nearby trap the two further electrons. Except in Ga-rich films with no In, such forms nearly always lie over their site's form at +1 in HSE06, even with the Fermi level at the conduction edge.", "The film doesn't go back once this defect is undone, so its changes include a lasting rearrangement."], "atoms": [{"line": "O 1s of atom 113", "is": "a hydroxyl's O", "neighbours_(and_how_many_O_each_metal_has)": "Ga at 2.00 Å (6 O), In at 2.17 Å (4 O); H at 0.970 Å", "from_the_defect_Å": 0.97, "in_the_perfect_film": "Ga at 1.92 Å (6 O), In at 2.05 Å (4 O), In at 2.23 Å (6 O)", "moved_from_there_Å": 0.48, "initial-state_shift_in_r²SCAN_eV": 0.97, "of_which_the_change_from_the_perfect_film_eV": 1.25, "shift_with_the_hole_eV": {"r²SCAN": 1.78, "LAK": 1.93, "HSE06": 1.76}}, {"line": "In 3d of atom 6", "is": "a metal with a share of the trapped electrons", "neighbours": "O at 2.16, 2.17, 2.35 and 2.48 Å; nearest metal Zn at 2.57 Å", "from_the_defect_Å": 2.58, "in_the_perfect_film": "O at 2.05, 2.06, 2.13 and 2.15 Å; nearest metal Ga at 3.39 Å", "moved_from_there_Å": 0.53, "s_electrons_gained_in_r²SCAN": 0.17, "initial-state_shift_in_r²SCAN_eV": 0.52, "of_which_the_change_from_the_perfect_film_eV": -0.13, "shift_with_the_hole_eV": {"r²SCAN": -0.08, "LAK": -0.08, "HSE06": -0.13}}, {"line": "Zn 2p of atom 66", "is": "a metal with a share of the trapped electrons", "neighbours": "O at 1.91 and 1.93 Å; nearest metal In at 2.57 Å", "from_the_defect_Å": 4.62, "in_the_perfect_film": "O at 2.02, 2.03, 2.07, 2.13 and 2.25 Å; nearest metal In at 2.98 Å", "moved_from_there_Å": 1.01, "s_electrons_gained_in_r²SCAN": 0.14, "initial-state_shift_in_r²SCAN_eV": 1.23, "of_which_the_change_from_the_perfect_film_eV": 1.12, "shift_with_the_hole_eV": {"r²SCAN": 0.6, "LAK": 0.53, "HSE06": 0.57}}], "other_atoms_within_4_Å": {"columns": "the atom (and its neighbours), its distance from the defect in Å, its initial-state shift in r²SCAN, and the change in that from the perfect film, in eV", "rows": ["O 114 (In3) 2.32 0.10 0.13", "Ga 63 (6 O) 2.61 0.15 0.28", "O 103 (In2Ga2) 2.66 0.03 0.16", "O 160 (In4, was In3Zn) 2.72 0.03 -0.48", "O 121 (In3Ga) 2.72 0.30 0.13", "Ga 61 (5 O) 2.81 0.45 0.21", "In 45 (6 O) 2.82 0.24 0.22", "O 130 (In3Ga) 2.96 0.38 0.07", "O 80 (In2Ga2) 3.06 -0.08 0.24", "In 56 (6 O) 3.12 -0.13 0.05", "In 30 (6 O) 3.22 0.08 0.13", "O 72 (In3Ga) 3.49 0.16 -0.01", "In 7 (5 O) 3.58 0.03 0.11", "O 173 (In4, was In3) 3.62 -0.06 0.02", "In 1 (5 O) 3.64 0.52 0.31", "O 165 (In4) 3.66 0.64 -0.58", "O 107 (In3Ga) 3.72 0.25 0.15", "O 123 (In4) 3.74 0.18 -0.07", "O 152 (In3) 3.86 -0.17 -0.05", "O 168 (In2Ga2, was InGa2) 3.89 0.25 0.25"]}, "initial-state_shifts_in_r²SCAN_of_the_cell's_104_O_other_than_a_hydroxyl's": {"mean_change_from_the_perfect_film_of_the_13_within_4_Å_eV": 0.0, "greatest_eV": {"here": 0.71, "at_the_same_sites_in_the_perfect_film": 1.23}, "number_over_+0.8_eV": {"here": 0, "at_the_same_sites_in_the_perfect_film": 1}}, "rough_addition_to_the_shifts_beside_the_defect_if_it_were_alone,_with_no_background_or_free_carriers,_as_a_point_charge_in_the_film's_calculated_static_permittivity_eV": -0.18, "mean_seconds_for_one_hole_on_16_vCPUs,_with_the_last_two_starting_from_r²SCAN's_orbitals": {"the start in PBEsol": 236, "r²SCAN": 365, "LAK": 476, "HSE06": 2396}, "run_times": ["r²SCAN ground state, with core levels and field gradients, in VASP, 2 runs (177 to 178 atoms): 698 to 706 s each on 16 vCPUs (AMD EPYC).", "single points with a core hole in r²SCAN, then LAK, then HSE06, in VASP, 3 runs (178 atoms): 2,948 to 3,875 s each on 16 vCPUs (AMD EPYC).", "LAK ground state, with core levels and field gradients, in VASP (178 atoms): 821 s on 16 vCPUs (AMD EPYC).", "HSE06 ground state, with core levels and field gradients, in VASP (178 atoms): 2,421 s on 16 vCPUs (AMD EPYC)."]}